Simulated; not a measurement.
{"formula": "Sr6Bi2AsSe", "space_group": "P2_1/c", "property": "electric field gradients and quadrupole couplings", "method": {"name": "r²SCAN+rVV10", "program": "dft", "known_error": "In our tests on 74 crystals, none a known magnet or with a U, 83 quadrupole couplings lay typically 10% from the measured ones, but small ones can be far off, and in four salts with nearly degenerate d orbitals Fe's Mössbauer splittings were mostly 1.6 to 3 times too large."}, "notes": ["The gradients are for atoms at rest. Vzz is the tensor's principal value of largest size. A coupling is the size of eQVzz/h, for the isotope's tabulated quadrupole moment Q (Stone, IAEA, INDC(NDS)-0833, 2021, and for Bi arXiv:2503.19488). A site's number counts its element's sites in the structure's order. The gradients are calculated with harder PAW data than usual, which can change the gradients at elements other than Bi by about a tenth.", "Spin–orbit coupling is left out, which can move the gradients at and beside Bi. In our tests it moved some heavy elements' by next to nothing, and Bi's in Bi₂Se₃ by over half.", "The gradients are those of the magnetic state, whose order, uneven filling of the orbitals or slight distortion can give a site a gradient or an asymmetry that the structure's symmetry forbids. Where it makes a site's atoms differ, the largest is given. An NQR line leaves out the hyperfine field of that order, which would split it."], "caution": "Some of these results are doubtful; see the notes after them.", "structure": {"cell": {"a": 7.69, "b": 8.703, "c": 13.577, "beta": 124.27}, "sites": [["Sr", "4e", 0.1149, 0.0493, 0.248], ["Sr", "4e", 0.2377, 0.6935, 0.063], ["Sr", "4e", 0.3852, 0.1848, 0.0639], ["Bi", "4e", 0.2899, 0.0957, 0.7479], ["As", "2a", 0, 0, 0], ["Se", "2d", 0.5, 0, 0.5]], "relaxed_in": "r²SCAN+rVV10", "starting_structure": "a calculated one from the Alexandria database"}, "values": {"sites": {"Sr1": {"Vzz_1e21_V_per_m2": 5.94, "asymmetry": 0.62, "isotope": "87Sr", "quadrupole_coupling_size_MHz": 43.8, "highest_NQR_line_MHz": 7.07}, "Sr2": {"Vzz_1e21_V_per_m2": -7.39, "asymmetry": 0.08, "isotope": "87Sr", "quadrupole_coupling_size_MHz": 54.5, "highest_NQR_line_MHz": 9.08}, "Sr3": {"Vzz_1e21_V_per_m2": -5.77, "asymmetry": 0.29, "isotope": "87Sr", "quadrupole_coupling_size_MHz": 42.5, "highest_NQR_line_MHz": 7.04}, "Bi": {"Vzz_1e21_V_per_m2": -15.3, "asymmetry": 0.67, "Vzz_axis": "towards a neighbouring Sr", "isotope": "209Bi", "quadrupole_coupling_size_MHz": 156, "highest_NQR_line_MHz": 25.0}, "As": {"Vzz_1e21_V_per_m2": -5.22, "asymmetry": 0.88, "isotope": "75As", "quadrupole_coupling_size_MHz": 39.2, "highest_NQR_line_MHz": 22.0}, "Se": {"Vzz_1e21_V_per_m2": -4.55, "asymmetry": 0.83}}}, "ground_state": {"method": "r²SCAN+rVV10", "program": "dft", "energy_above_hull_meV_per_atom": 104, "magnetic_order": "ferromagnetic", "kind_of_order_is_decided_in_this_method": false}, "notes_on_the_results": {"notes": ["By Löwdin's projections, Bi's p orbital along the axis of Vzz holds 1.35 electrons, and the two across it 1.32 each on average. These counts move charge from anions to cations, so they compare only between sites with like neighbours, and to about 0.03 electron. In our tests an imbalance of under 0.2 electron followed the gradient poorly.", "At Sr1, Sr2, Sr3, As and Se, a coarser mesh of k-points may change the gradient by up to a quarter, or by 0.04 × 10²¹ V/m² where it is small.", "Where the asymmetry is near 1, Vzz's sign and axis say little.", "The remaining notes are on the crystal's structure and ground state.", "The magnetic order is undecided, since a rougher run with opposed spins, which are slight within the atomic spheres, ended near or below parallel spins and wasn't followed up. DFT often gives a metal weak moments that the real one lacks, so this one's may not be real."]}, "run_times": {"this_property": ["r²SCAN+rVV10 single point with electric field gradients (20 atoms, 252 k-points, spin-polarised, 800 eV cutoff): 8.3 min on 32 vCPUs (Intel Xeon).", "r²SCAN+rVV10 single point with electric field gradients (20 atoms, 120 k-points, spin-polarised, 800 eV cutoff): 6.9 min on 16 vCPUs (Intel Xeon).", "r²SCAN+rVV10 single point (20 atoms, 120 k-points, spin-polarised): 3.1 min on 16 vCPUs (Intel Xeon).", "Together these used 7.1 vCPU-hours."]}}